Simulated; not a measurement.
{"formula": "TiSbS2", "space_group": "R-3m", "property": "Bader charges", "method": {"name": "r²SCAN, with Bader's analysis of the density", "program": "our DFT code", "known_error": "In our tests on over 100 crystals, our DFT code's and VASP's mean charges of an element differed by 0.01 e in the median, and by about 0.3 e at most, in perchlorates, where our DFT code's match a calculation with all the electrons."}, "notes": ["A Bader charge is not an oxidation state: in a salt it's usually smaller, and in an alloy it also counts how the atoms share the space.", "Our own script averages the atoms' charges, and gives any maximum of the density on a bond between two like atoms of a non-metal or metalloid to those atoms.", "Electrons between the atoms, as in an electride, count as an atom's unless the density has a maximum there.", "The values leave out spin–orbit coupling."], "values": {"mean_charges_e": {"Ti": 1.74, "Sb": 0.41, "S": -1.07}, "mean_basin_volumes_Å3": {"Ti": 9.0, "Sb": 28.4, "S": 23.2}}, "structure": {"cell": {"a": 3.398, "c": 25.157}, "sites": [["Ti", "3a", 0, 0, 0], ["Sb", "3b", 0, 0, 0.5], ["S", "6c", 0, 0, 0.3905]], "relaxed_in": "r²SCAN", "starting_structure": "a calculated one from the Alexandria database"}, "ground_state": {"method": "r²SCAN", "program": "our DFT code", "energy_above_hull_meV_per_atom": 100, "magnetic_order": "none"}, "run_times": {"this_property": ["Our DFT code, r²SCAN single point with Bader charges (4 atoms, 2,646 k-points): 14 s on 4 vCPUs (AMD EPYC)."]}}